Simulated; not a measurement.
{"formula": "ScNi3C", "space_group": "Pm-3m", "property": "electric field gradients and quadrupole couplings", "method": {"name": "r²SCAN", "program": "our DFT code", "known_error": "In our tests on 74 crystals, 83 quadrupole couplings of various elements lay typically 10% from the measured ones, and within 25% four times in five, though small ones can be far off."}, "notes": ["The gradients are for atoms at rest. Vzz is the tensor's principal value of largest size. A coupling is the size of eQVzz/h, for the isotope's tabulated quadrupole moment Q (Stone, IAEA, INDC(NDS)-0833, 2021).", "The gradient at Ni is less sure than the known error says. In our repeats of gradients over 0.3 × 10²¹ V/m² that passed our other checks, our DFT code's and VASP's sizes differed by over a quarter at 17 of 48 sites of Ni and 12 of 44 of Ir, against 4% of all others."], "values": {"sites": {"Sc": {"Vzz_1e21_V_per_m2": 0.0}, "Ni": {"Vzz_1e21_V_per_m2": -1.78, "asymmetry": 0.0, "Vzz_axis": "along ⟨100⟩ (towards a neighbouring C)", "isotope": "61Ni", "quadrupole_coupling_size_MHz": 6.98, "highest_NQR_line_MHz": 3.49}, "C": {"Vzz_1e21_V_per_m2": 0.0}}}, "structure": {"cell": {"a": 3.841}, "sites": [["Sc", "1a", 0, 0, 0], ["Ni", "3c", 0, 0.5, 0.5], ["C", "1b", 0.5, 0.5, 0.5]], "relaxed_in": "r²SCAN", "starting_structure": "a calculated one from the Alexandria database"}, "ground_state": {"method": "r²SCAN", "program": "our DFT code", "energy_above_hull_meV_per_atom": 89, "magnetic_order": "none"}, "notes_on_the_results": {"notes": ["Among the atoms of Ni, Vzz lies along 3 different directions.", "By Löwdin's projections, Ni's d orbitals hold 8.81 electrons, and dxy + dx²−y² − (dxz + dyz)/2 − dz² is +0.31, with z along the axis of Vzz. These counts move charge from anions to cations, so they compare only between sites with like neighbours, and to about 0.03 electron. A positive imbalance makes Vzz more positive, but uneven p orbitals, which aren't counted, often outweigh it."]}, "run_times": {"this_property": ["Our DFT code, r²SCAN single point with electric field gradients, 2 runs (5 atoms): 7 s (3,456 k-points) and 24 s (6,750 k-points) on 4 vCPUs.", "Our DFT code, r²SCAN single point (5 atoms, 1,458 k-points): 5 s on 4 vCPUs (AMD EPYC).", "Together these used 2.4 vCPU-minutes."]}}